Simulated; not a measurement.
{"formula": "Ba3Sc2H2O5", "space_group": "I4/mmm", "property": "electric field gradients and quadrupole couplings", "method": {"name": "r²SCAN", "program": "dft", "known_error": "In our tests on 74 crystals, 83 quadrupole couplings of various elements lay typically 10% from the measured ones, and within 25% four times in five, though small ones can be far off."}, "notes": ["The gradients are for atoms at rest. Vzz is the tensor's principal value of largest size. A coupling is the size of eQVzz/h, for the isotope's tabulated quadrupole moment Q (Stone, IAEA, INDC(NDS)-0833, 2021). A site's number counts its element's sites in the structure's order.", "Our tests had no ²H. Where water or a CH₃, NH₃ or NH₄ group turns, a measured coupling is an average, and can be far smaller.", "The remaining notes are on the crystal's structure and ground state.", "The gap in r²SCAN is typically 20 to 30% too narrow, by our tests."], "structure": {"cell": {"a": 4.161, "c": 22.528}, "sites": [["Ba", "2a", 0, 0, 0], ["Ba", "4e", 0, 0, 0.1728], ["Sc", "4e", 0, 0, 0.4113], ["O", "2b", 0, 0, 0.5], ["O", "8g", 0, 0.5, 0.0997], ["H", "4e", 0, 0, 0.3022]], "relaxed_in": "r²SCAN", "starting_structure": "a calculated one, made by putting other elements into a structure from the Materials Project or the Crystallography Open Database and relaxing it with the learned potential PET-OMat"}, "values": {"sites": {"Ba1": {"Vzz_1e21_V_per_m2": 1.81, "asymmetry": 0.0, "isotope": "137Ba", "quadrupole_coupling_size_MHz": 10.3, "highest_NQR_line_MHz": 5.16}, "Ba2": {"Vzz_1e21_V_per_m2": -4.47, "asymmetry": 0.0, "isotope": "137Ba", "quadrupole_coupling_size_MHz": 25.5, "highest_NQR_line_MHz": 12.8}, "Sc": {"Vzz_1e21_V_per_m2": 4.75, "asymmetry": 0.0, "Vzz_axis": "along c (towards a neighbouring O)", "isotope": "45Sc", "quadrupole_coupling_size_MHz": 25.3, "highest_NQR_line_MHz": 5.42}, "O1": {"Vzz_1e21_V_per_m2": -0.96, "asymmetry": 0.0, "isotope": "17O", "quadrupole_coupling_size_MHz": 0.593, "highest_NQR_line_MHz": 0.178}, "O2": {"Vzz_1e21_V_per_m2": 1.44, "asymmetry": 0.11, "isotope": "17O", "quadrupole_coupling_size_MHz": 0.894, "highest_NQR_line_MHz": 0.268}, "H": {"Vzz_1e21_V_per_m2": 0.083, "asymmetry": 0.0, "isotope": "2H", "quadrupole_coupling_size_MHz": 0.0057, "highest_NQR_line_MHz": 0.0043}}}, "ground_state": {"method": "r²SCAN", "program": "dft", "energy_above_hull_meV_per_atom": 0, "magnetic_order": "none"}, "run_times": {"this_property": ["r²SCAN single point with electric field gradients (12 atoms, 243 k-points): 19 s on 4 vCPUs (Intel Xeon)."]}}